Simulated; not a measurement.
{"formula": "DyVO4", "space_group": "I4_1/a", "property": "electronic permittivity and Born charges", "method": {"name": "HSE06 perturbation theory, with the ions held, on the structure from r²SCAN", "program": "our DFT code", "known_error": "In our tests of HSE06 on 19 crystals without moments, the electronic permittivity was typically 2% from the measured one, and at worst 35% too low, but no tested crystal had 4f in the core."}, "notes": ["The indices and the reflectance, at normal incidence, hold well below the gap and above the vibrations, and the polarisability is by Clausius and Mossotti's relation. A single permittivity is a mean over directions, and the single index and the reflectance follow from the mean electronic permittivity. The principal indices are listed lowest first, and the birefringence is their spread.", "Tensors have x along a and y in the plane of a and b, and a Born tensor is that of the atom at its site's listed position, with a row for each direction of the field.", "The structure's stability wasn't tested in HSE06.", "The remaining notes are on the crystal's structure and ground state.", "Dy is calculated as trivalent, with its 4f electrons held in the core, so their moment and levels are left out. Its PAW file is pslibrary's, regenerated with an added f projector that was set by agreement with VASP.", "The gap in r²SCAN is usually too narrow, but the 4f levels that are left out, above all Pr's and Tb's, can really lie inside a wide gap, and make the real one narrower still."], "values": {"electronic_permittivity": 4.32, "refractive_index": 2.08, "principal_refractive_indices": [2.021, 2.107, 2.107], "birefringence": 0.086, "reflectance_below_the_gap": 0.123, "electronic_polarisability_Å3_per_formula_unit": 8.83, "electronic_permittivity_tensor": [[4.44, 0, 0], [0, 4.44, 0], [0, 0, 4.09]], "born_charges_e": [{"site": "Dy", "mean": 4.5, "tensor": [[4.62, 0.18, 0], [-0.18, 4.62, 0], [0, 0, 4.25]]}, {"site": "V", "mean": 4.55, "tensor": [[4.74, -0.28, 0], [0.28, 4.74, 0], [0, 0, 4.17]]}, {"site": "O", "mean": -2.26, "tensor": [[-1.88, -0.97, 0.41], [-1.02, -2.8, 0.94], [0.32, 0.98, -2.1]]}]}, "structure": {"origin_choice": 2, "cell": {"a": 5.02, "c": 11.179}, "sites": [["Dy", "4a", 0, 0.25, 0.125], ["V", "4b", 0, 0.25, 0.625], ["O", "16f", 0.145, 0.0039, 0.2945]], "relaxed_in": "r²SCAN", "starting_structure": "a calculated one from the Open Quantum Materials Database"}, "ground_state": {"method": "r²SCAN", "program": "our DFT code", "energy_above_hull_meV_per_atom": 22, "magnetic_order_without_4f_moments": "none"}, "notes_on_the_results": {"notes": ["The remaining notes are on the crystal's structure and ground state.", "The crystal lies 22 meV per atom above another structure of this formula, a measured one (COD 1526060) in space group I4_1/amd."]}, "run_times": {"this_property": ["Our DFT code, HSE06 single point (12 atoms, 16 k-points): 16 s on 16 vCPUs (Intel Xeon).", "Our DFT code, HSE06 DFPT permittivity and Born charges with their ground state (12 atoms, 16 k-points): 77 s on 16 vCPUs (Intel Xeon).", "Together these used 25 vCPU-minutes."]}}